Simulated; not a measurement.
{"formula": "ZnSiSb2", "space_group": "I-42d", "property": "point defect", "of": {"defect": "Li on Zn's site"}, "method": {"name": "HSE06 supercell at one k-point, with the atoms held where r²SCAN+rVV10 left them after a search in PBEsol, and corrected for its size", "program": "VASP 6.6.1, with our DFT code for the band gap and the permittivities, and pydefect 0.10.1 for the correction"}, "notes": ["Charges from +1 to −1 were calculated, in a supercell of 48 atoms whose images lie 11.2 Å apart. There, at one mean-value k-point, away from Γ, VASP relaxed eight defect structures with PBEsol, and then, with r²SCAN+rVV10, the best at each charge that the defect held. A relaxation stops, often at its first step in the second functional, once it is predicted to gain under 4 meV more in the first or 8 meV in the second, and that gain is counted. One that runs out of steps may have up to 50 meV left. The size correction (after Kumagai and Oba) uses a static permittivity of 14.8 to 15.1 by axis.", "Only the nearest neighbours are listed, so longer bonds may be left out.", "A shallow level's depth isn't the hybrid's own, since the model takes its mass and permittivity from the study in r²SCAN.", "The remaining notes are on the crystal's structure and ground state.", "Without spin–orbit coupling, a narrow gap in r²SCAN+rVV10 of a compound of Sb, Te, Hg or Tl can be too wide as well as too narrow.", "With spin–orbit coupling a gap in r²SCAN+rVV10 is usually too narrow, so it needn't be nearer the real one than the gap without."], "caution": "Some of these results are doubtful; see the notes after them.", "values": {"host_band_gap_eV": 1.18, "stable_charges": [0, -1], "transition_levels": [{"charges": "0/-1", "above_valence_band_eV": 0.01, "below_conduction_band_eV": 1.16, "kind": "shallow acceptor"}]}, "structure": {"cell": {"a": 6.038, "c": 11.898}, "sites": [["Zn", "4a", 0, 0, 0], ["Si", "4b", 0, 0, 0.5], ["Sb", "8d", 0.2541, 0.25, 0.125]], "relaxed_in": "r²SCAN+rVV10", "starting_structure": "a calculated one from the Alexandria database"}, "ground_state": {"method": "r²SCAN+rVV10", "program": "our DFT code", "energy_above_hull_meV_per_atom": 40, "magnetic_order": "none"}, "notes_on_the_results": {"notes": ["VASP then ran HSE06 on two of the defect's structures and on the perfect cell, with the atoms held. Those are the states that were stable in r²SCAN or might become so, and the hybrid hasn't tested any other charge. The valence-band top is the perfect cell's highest level, moved by r²SCAN's step from its k-point to the true top, and the gap of 1.2 eV is HSE06's by our DFT code. These values leave out spin–orbit coupling, which narrows the ground state's gap by 0.19 eV.", "As the Fermi level rises through the gap, the defect's charge goes from 0 to −1. (0/−1) is shallow: no deeper state of its hole was found, and a hydrogen-like model with a calculated band mass of 0.22 free-electron masses binds it by roughly 0.014 eV. No positive state was found to be stable in the gap.", "Counting from the valence-band top, the study from r²SCAN+rVV10's energies, in the same gap, has (0/−1) shallow, about 0.014 eV from the valence-band top by a hydrogen-like model.", "At a charge of −1, it has 4 Sb at 2.60 Å, where Zn had 4 Sb at 2.62 Å.", "In HSE06 some of the charge is in a band at a charge of 0, so that state is left out.", "These further numbers aren't settled. A state at a charge of 0 isn't counted, since some of the charge is in a band. If it is counted, then by HSE06's own states, at 0 and −1, (0/−1) lies 0.00 eV inside the valence band. The energy of so spread a hole depends on the cell. At its one k-point, the perfect crystal's highest filled level lies 0.28 eV below the valence-band top, and the hole gains up to 0.10 eV by exchange with itself."], "on_the_method": {"known_error": "Only two deep acceptors' levels were checked, which were 0.06 and 0.13 eV deeper than measured."}}, "run_times": {"this_property": ["Our DFT code, r²SCAN single point, 2 runs (8 atoms): 7 s (75 k-points) and 12 s (200 k-points) on 4 vCPUs (AMD EPYC).", "Our DFT code, r²SCAN single point with band energies, 2 runs (8 atoms, 5×5×5 k-mesh): 12 s (bands at 24 k-points) and 17 s (bands at 70 k-points) on 4 vCPUs (AMD EPYC).", "Our DFT code, HSE06 single point with band energies (8 atoms, 75 k-points, bands at 5 k-points): 73 s on 16 vCPUs (Intel Xeon).", "Our DFT code, r²SCAN single point with band energies (8 atoms, 5×5×5 k-mesh, bands at 4 k-points): 13 s on 4 vCPUs (Intel Xeon).", "Our DFT code, r²SCAN DFPT Γ-point phonons, permittivity and Born charges with their ground state (8 atoms, 5×5×5 k-mesh, 9×9×9 k-mesh for the density and further k-points of its own for the field's response): 2.8 min on 16 vCPUs (Intel Xeon).", "pydefect, finite-size charge corrections, 8 runs: 2 to 3 s each on 4 vCPUs (AMD EPYC), summing to 22 s.", "Its runs, timed or not, include those on the perfect crystal, and the semilocal search for the defect's structures."]}}